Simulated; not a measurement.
{"formula": "CdZn3Se4", "space_group": "P-4m2", "property": "Raman spectrum", "method": {"name": "harmonic modes at Γ, from force constants by displacements in r²SCAN+rVV10, and Born charges and Raman tensors by perturbation theory in r²SCAN, with Placzek's formula for a powder's areas at 532 nm and 300 K, off resonance", "program": "The DFT code, with our own scripts for the modes, their symmetries and their areas", "known_error": "In our tests on 40 insulators, half of 110 measured Raman lines were met within 1.4%, and nine in ten within 7%; the line of largest area was the one that is measured strongest in 8 of 10 crystals (whose spectra we took from memory), and no efficiency was set against a measured one."}, "notes": ["Strongest means of largest area. Widths aren't calculated, and a narrow line may stand taller.", "Only a few kinds of bond are examined in naming a mode's motion, so it may also stretch others.", "The remaining notes are on the crystal's structure and ground state.", "The gap in r²SCAN+rVV10 is typically 20 to 30% too narrow, by our tests."], "caution": "Some of these results are doubtful; see the notes after them.", "structure": {"cell": {"a": 4.051, "c": 11.604}, "sites": [["Cd", "1a", 0, 0, 0], ["Zn", "1d", 0, 0, 0.5], ["Zn", "2f", 0.5, 0.5, 0.2616], ["Se", "2g", 0, 0.5, 0.1432], ["Se", "2g", 0, 0.5, 0.6192]], "relaxed_in": "r²SCAN+rVV10", "starting_structure": "a calculated one from the Alexandria database"}, "values": {"lines_allowed_by_symmetry": 14, "strongest_line_cm-1": 234, "strongest_line_percent_of_area": 29, "strongest_line_efficiency_1e-9_per_cm_per_sr": 47, "total_efficiency_1e-9_per_cm_per_sr": 160, "lines": [{"frequency_cm-1": 43, "symmetry": "E", "area_percent_of_strongest": null, "kinetic_energy_and_motion": "Cd 45%, Se 36%, Zn 20%"}, {"frequency_cm-1": 57, "symmetry": "E", "area_percent_of_strongest": 4, "kinetic_energy_and_motion": "Zn 50%, Se 44%"}, {"frequency_cm-1": 67, "symmetry": "E", "area_percent_of_strongest": 27, "kinetic_energy_and_motion": "Zn 60%, Se 40%"}, {"frequency_cm-1": 106, "symmetry": "B2", "area_percent_of_strongest": "<1", "kinetic_energy_and_motion": "Se 44%, Cd 35%, Zn 21%"}, {"frequency_cm-1": 113, "symmetry": "A1", "area_percent_of_strongest": 75, "kinetic_energy_and_motion": "Se 54%, Zn 46%"}, {"frequency_cm-1": 179, "symmetry": "E", "area_percent_of_strongest": 10, "kinetic_energy_and_motion": "Se 67%, Cd 31%"}, {"frequency_cm-1": 184, "symmetry": "B2", "area_percent_of_strongest": "<1", "kinetic_energy_and_motion": "Zn 50%, Cd 34%, Se 15%"}, {"frequency_cm-1": 194, "symmetry": "A1", "area_percent_of_strongest": 65, "kinetic_energy_and_motion": "Se 100%"}, {"frequency_cm-1": 203, "symmetry": "B2", "area_percent_of_strongest": 9, "kinetic_energy_and_motion": "Zn 58%, Se 40%; stretches Zn–Se"}, {"frequency_cm-1": 205, "symmetry": "E", "area_percent_of_strongest": 25, "kinetic_energy_and_motion": "Zn 52%, Se 48%; stretches Zn–Se"}, {"frequency_cm-1": 207, "symmetry": "E", "area_percent_of_strongest": 12, "kinetic_energy_and_motion": "Se 54%, Zn 46%; stretches Zn–Se"}, {"frequency_cm-1": 212, "symmetry": "E", "area_percent_of_strongest": 11, "kinetic_energy_and_motion": "Se 61%, Zn 39%; stretches Zn–Se"}, {"frequency_cm-1": 230, "symmetry": "B2", "area_percent_of_strongest": "<1", "kinetic_energy_and_motion": "Se 51%, Zn 39%; stretches Zn–Se"}, {"frequency_cm-1": 234, "symmetry": "A1", "area_percent_of_strongest": 100, "kinetic_energy_and_motion": "Zn 54%, Se 46%; stretches Zn–Se"}], "optical_modes_by_where_symmetry_allows_them": {"Raman": "3A1", "Raman and infrared": "4B2 + 7E"}, "mean_electronic_permittivity": 6.46}, "ground_state": {"method": "r²SCAN+rVV10", "program": "dft", "energy_above_hull_meV_per_atom": 10, "magnetic_order": "none"}, "notes_on_the_results": {"notes": ["Its lines under 50 cm⁻¹ aren't counted among the strongest, in the shares or in the efficiencies. They lie close to the laser's own line, and their areas go nearly as the inverse square of an unsure frequency. As calculated, and in percent of the strongest line above 50 cm⁻¹, the area is 531 at 43 cm⁻¹.", "The line at 113 cm⁻¹ is 75% as strong as the strongest, so the calculation's error could make them change places.", "In the vibration at 234 cm⁻¹, with the largest move of an atom taken as 0.1 Å, the first-order changes of length include −0.09 to +0.09 Å for Zn–Se (2.45 Å long) and +0.04 Å for Cd–Se (2.62 Å long).", "For the three strongest lines above 50 cm⁻¹, the sites with at least 15% of the kinetic energy are: Zn2 (54%), Se2 (23%) and Se1 (23%) in the A1 line at 234 cm⁻¹; Zn2 (46%), Se1 (27%) and Se2 (27%) in the A1 line at 113 cm⁻¹; Se2 (50%) and Se1 (50%) in the A1 line at 194 cm⁻¹. An element's sites are numbered in the structure's order.", "With a least direct gap of only 1.54 eV in r²SCAN+rVV10, the Raman strengths are rough, and in our test a gap of 1.2 eV gave ZnO the wrong strongest line. They grow fast as a gap narrows, so any error in the gap shows in them, and a laser of 2.33 eV that is near the real gap, or above it, gives other strengths, by resonance.", "Polar modes are given at their transverse frequencies, with only the Raman area that is scattered within about 15 cm⁻¹ of those. Their longitudinal and oblique waves scatter at other frequencies, up to 243 cm⁻¹, and are left out of the lines, the total and the shares.", "A separate calculation of its harmonic spectrum, by frozen waves, found no imaginary mode at its own wavevectors."]}, "run_times": {"this_property": ["r²SCAN+rVV10 finite-difference Γ-point phonons with their ground state (8 atoms, 100 k-points): 45 s on 16 vCPUs (AMD EPYC).", "r²SCAN DFPT permittivity and Born charges with their ground state (8 atoms, 100 k-points, 324-point k-mesh for the density and further k-points of its own for the field's response): 48 s on 16 vCPUs (AMD EPYC).", "r²SCAN DFPT Raman tensors and χ⁽²⁾ with their ground state (8 atoms, 72 k-points, 576-point k-mesh for the density and further k-points of its own for the field's response): 3.8 min on 16 vCPUs (AMD EPYC).", "Together these used 85 vCPU-minutes."]}}